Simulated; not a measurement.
{"formula": "TbRu3B2", "space_group": "P6/mmm", "property": "Bader charges", "method": {"name": "r²SCAN, with Bader's analysis of the density", "program": "our DFT code", "known_error": "In our tests on ten compounds of lanthanides with 4f in the core, our DFT code's charge on the lanthanide was 0.03 to 0.08 e higher than VASP's, and no other element's differed by more."}, "notes": ["A Bader charge is not an oxidation state: in a salt it's usually smaller, and in an alloy it also counts how the atoms share the space.", "Our own script averages the atoms' charges, and gives any maximum of the density on a bond between two like atoms of a non-metal or metalloid to those atoms.", "Electrons between the atoms, as in an electride, count as an atom's unless the density has a maximum there.", "The remaining notes are on the crystal's structure and ground state.", "Tb is calculated as trivalent, with its 4f electrons held in the core, so their moment and levels are left out. Its PAW file is pslibrary's, regenerated with an added f projector that was set by agreement with VASP."], "values": {"mean_charges_e": {"Tb": 1.55, "Ru": -0.32, "B": -0.3}, "mean_basin_volumes_Å3": {"Tb": 15.3, "Ru": 15.7, "B": 8.0}}, "structure": {"cell": {"a": 5.478, "c": 3.018}, "sites": [["Tb", "1a", 0, 0, 0], ["Ru", "3g", 0.5, 0, 0.5], ["B", "2c", "1/3", "2/3", 0]], "relaxed_in": "r²SCAN", "starting_structure": "a measured one from the Crystallography Open Database"}, "ground_state": {"method": "r²SCAN", "program": "our DFT code", "energy_above_hull_meV_per_atom": 3, "magnetic_order_without_4f_moments": "none"}, "run_times": {"this_property": ["Our DFT code, r²SCAN single point with Bader charges (6 atoms, 1,296 k-points): 22 s on 4 vCPUs (AMD EPYC)."]}}